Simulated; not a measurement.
{"formula": "Ag2In2TeSe3", "space_group": "C2", "property": "quasiparticle band gap", "method": {"name": "G₀W₀ from r²SCAN with the DFT code's correction for the incomplete basis, without phonons or spin–orbit coupling, but for the values that name the coupling", "program": "The DFT code, with the basis correction from", "known_error": "In our tests on 29 compounds of Ag, G₀W₀ from r²SCAN with the basis correction and the self-energy's diagonal alone missed 16 measured band gaps by 0.2 eV on average (by 7% in the median) and by 0.4 at worst, and was too wide in 4 and too narrow in 12. It lay from 0.27 eV below to 0.70 eV above the 13 measured optical gaps, which excitons can lower, and differed from them by 9% in the median. Spin–orbit coupling was included in those tests."}, "notes": ["For the gap with spin–orbit coupling, each band edge is moved as the coupling moves it in r²SCAN."], "values": {"band_gap_eV": 1.07, "gap_type": "direct", "valence_top_at": "Γ", "conduction_bottom_at": "Γ", "least_direct_gap_eV": 1.07, "numerical_error_eV": 0.26, "quasiparticle_weight_at_valence_top": 0.73, "quasiparticle_weight_at_conduction_bottom": 0.77, "gap_between_the_same_states_in_r²SCAN_eV": 0.44, "gap_between_the_same_states_with_bare_exchange_eV": 6.1, "band_gap_with_spin_orbit_eV": 1.0, "least_direct_gap_with_spin_orbit_eV": 1.0}, "structure": {"cell": {"a": 13.485, "b": 6.165, "c": 6.248, "beta": 116.81}, "sites": [["Ag", "4c", 0.1331, 0, 0.8679], ["In", "4c", 0.1272, 0.5196, 0.3848], ["Te", "2a", 0, 0.2526, 0], ["Se", "2b", 0, 0.7603, 0.5], ["Se", "4c", 0.2507, 0.2659, 0.7412]], "relaxed_in": "r²SCAN+rVV10", "starting_structure": "a calculated one from the Open Quantum Materials Database"}, "ground_state": {"method": "r²SCAN+rVV10", "program": "dft", "energy_above_hull_meV_per_atom": 8, "band_gap_eV": 0.41, "band_gap_with_spin_orbit_eV": 0.33, "magnetic_order": "none"}, "notes_on_the_results": {"notes": ["G₀W₀ starts from r²SCAN without rVV10, whose gap on this structure is 0.44 eV.", "On 128 k-points, with the screening and the empty bands cut off at 100 eV, G₀W₀'s gap is an unconverged 0.77 eV between the final edge states. Extrapolating the mesh, from 64 and 128 points, changes that by +0.06 eV. The DFT code's own correction for the incomplete basis, taken from two further runs on 64 k-points, one without it and one with it and with the program's own choice of bands and screening cutoff, changes it by +0.24 eV. The numerical error is about ±0.26 eV, mostly from the basis. The basis's share of that error isn't measured for this crystal, but is taken as 40% of the correction, and at least 0.25 eV.", "The compact d levels of Ag converge very slowly with the basis in GW, so where they form a band edge, the gap rests on the DFT code's correction for that basis, and may be off by a few tenths of an eV.", "With the coupling, r²SCAN's least direct gap is 0.37 eV. Its bands are taken not to be inverted, since the states on the gap's two sides don't exchange their weights on the elements.", "As is usual, this G₀W₀ takes only the self-energy's diagonal, and linearises the quasiparticle equation. The weights Z are from the runs without the basis correction.", "The DFT code gives the quasiparticle levels and their correction for the basis, and our own scripts extrapolate them in k-points and interpolate them onto a denser mesh of k-points."]}, "run_times": {"this_property": ["G₀W₀@r²SCAN quasiparticle energies with their ground state (8 atoms, 32 k-points, 590 bands, 100 eV screening cutoff): 54 s on 16 vCPUs (AMD EPYC).", "G₀W₀@r²SCAN quasiparticle energies with their ground state, 2 runs (8 atoms, 590 bands, 100 eV screening cutoff): 60 s (4×4×4 k-mesh) and 3.2 min (128 k-points) on 60 vCPUs (AMD EPYC).", "r²SCAN+rVV10 single point with band energies, 3 runs (8 atoms, 96 k-points): from 25 s (bands at 2 k-points) to 35 s (bands at 16 k-points) on 4 vCPUs (AMD EPYC), summing to 90 s.", "G₀W₀@r²SCAN quasiparticle energies without the basis correction, with their ground state (8 atoms, 4×4×4 k-mesh, 590 bands, 100 eV screening cutoff): 13 min on 4 vCPUs (Intel Xeon).", "G₀W₀@r²SCAN quasiparticle energies with the basis correction, with their ground state (8 atoms, 4×4×4 k-mesh, 365 bands, 100 eV screening cutoff): 11 min on 4 vCPUs (Intel Xeon).", "r²SCAN single point, 2 runs (8 atoms): 10 s (36 k-points) and 22 s (180 k-points) on 4 vCPUs (AMD EPYC).", "r²SCAN single point with band energies (8 atoms, 96 k-points, bands at 180 k-points): 14 s on 16 vCPUs (AMD EPYC).", "r²SCAN single point with band energies, 5 runs (8 atoms): from 13 s (96 k-points, bands at 6 k-points) to 26 s (72 k-points, bands at 9 k-points) on 4 vCPUs (AMD EPYC), summing to 83 s.", "r²SCAN+SOC single point with band energies, 2 runs (8 atoms, 72 k-points): 20 s (bands at 9 k-points) and 34 s (with a search for the band edges over many further k-points) on 16 vCPUs (AMD EPYC).", "Together these used 6.6 vCPU-hours."]}}